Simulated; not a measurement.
{"formula": "Sr3Au2As4", "space_group": "C2/m", "property": "band gap", "method": {"name": "HSE06, without phonons or spin–orbit coupling, but for the values that name the coupling", "program": "dft", "known_error": "In our tests HSE06 closed several narrow gaps, of up to 0.3 eV, and an optical one of 0.75 eV. A zero can also be false where the real crystal has a lower symmetry."}, "values": {"band_gap_eV": 0.0, "band_gap_with_spin_orbit_eV": 0.0}, "structure": {"cell": {"a": 11.587, "b": 4.455, "c": 8.962, "beta": 103.46}, "sites": [["Sr", "2a", 0, 0, 0], ["Sr", "4i", 0.3502, 0, 0.343], ["Au", "4i", 0.37, 0, 0.7302], ["As", "4i", 0.0735, 0, 0.3689], ["As", "4i", 0.2926, 0, 0.9729]], "relaxed_in": "r²SCAN+rVV10", "starting_structure": "a calculated one from the Alexandria database"}, "ground_state": {"method": "r²SCAN+rVV10", "program": "dft", "energy_above_hull_meV_per_atom": 79, "band_gap_eV": 0.0, "band_gap_with_spin_orbit_eV": 0.0, "magnetic_order": "none"}, "notes_on_the_results": {"notes": ["The valence and conduction bands overlap, by at least 0.36 eV.", "When HSE06 is made self-consistent with spin–orbit coupling, any gap is still under 0.05 eV."]}, "run_times": {"this_property": ["HSE06 single point with band energies (9 atoms, 81 k-points, bands at 10 k-points): 33 s on 16 vCPUs (AMD EPYC).", "HSE06+SOC single point with band energies (9 atoms, 81 k-points, bands at 2 k-points): 2.7 min on 32 vCPUs (AMD EPYC).", "Together these used 95 vCPU-minutes."]}}